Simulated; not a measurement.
{"formula": "Pt3GaO8", "space_group": "R-3m", "property": "magnetic ground state among collinear orders", "method": {"name": "r²SCAN+rVV10", "program": "dft", "known_error": "On oxides and halides that come out as metals without a U in our tests, it told rightly whether a magnet has a net moment or is an antiferromagnet in 25 of 44, and gave moments to 32 of 38 that have no magnetic order. Its competing phases and elements may have used any of our builds. Put on one zero, their energies agreed within 0.13 meV per atom in nine of ten, but about one magnetic run in fifty ended in another state."}, "notes": ["The moments are spins alone, and a site's is that within a sphere whose radius is about 0.4 of its atom's shortest bond.", "A label such as O2 counts that element's sites, in the structure's order.", "The values with spin–orbit coupling rest on a further run, with no atom moved and the spins started along c. All the others leave it out.", "Without a U, r²SCAN+rVV10 can turn an insulating oxide or halide with moments into a metal.", "r²SCAN+rVV10 can give a metal moments that are too large, or that the real one lacks, and can choose the wrong order."], "caution": "Some of these results are doubtful; see the notes after them.", "values": {"magnetic_order": "ferromagnetic", "kind_of_order_is_decided_in_this_method": false, "net_moment_μB_per_formula_unit": 1.0, "magnetisation_T": 0.084, "site_moments_μB": {"Pt": 0.11, "O2": 0.08}, "spin_polarisation_at_fermi_level_percent": -99, "whole_band_gap_of_the_insulating_spin_eV": 2.32, "with_spin_orbit": {"net_spin_moment_μB_per_formula_unit": 0.84}, "without_it_on_the_same_k_points": {"net_spin_moment_μB_per_formula_unit": 1.0}, "list_of_orders": [{"order": "parallel spins", "energy_meV_per_magnetic_atom": 0}, {"order": "no moments", "energy_meV_per_magnetic_atom": 19.3}]}, "structure": {"cell": {"a": 6.154, "c": 12.693}, "sites": [["Pt", "9d", 0.5, 0, 0.5], ["Ga", "3b", 0, 0, 0.5], ["O", "6c", 0, 0, 0.2421], ["O", "18h", 0.166, 0.834, 0.0934]], "relaxed_in": "r²SCAN+rVV10", "starting_structure": "a calculated one from the Alexandria database"}, "ground_state": {"method": "r²SCAN+rVV10", "program": "dft", "energy_above_hull_meV_per_atom": 134}, "notes_on_the_results": {"notes": ["A rougher run with slight opposed spins ended close enough in energy to parallel spins that those may not be the lowest, so the kind of order isn't decided.", "By their coarse meshes of k-points, the list's energies can be several meV off.", "The polarisation is averaged over about 0.1 eV, and is negative since it favours the minority spin.", "The crystal's relaxation began in space group C2/m with 12 atoms in the primitive cell, and ended within 0.03 Å of the higher symmetry of space group R-3m.", "This is the lowest state found from seven collinear starts. The list's distances and energies, per Pt, are from rougher runs with fewer k-points, on the structure relaxed from parallel spins. With the two compared states relaxed and with the full k-points, the best other state lies 19.2 meV per Pt higher. One rougher run, whose opposed spins are slight within the atomic spheres, ended 4.8 meV per Pt above parallel spins, and isn't counted among the other states. So parallel spins may lead by less or not at all.", "The ground state's Fermi level lies about 0.2 eV below a gap of about 2.0 eV, with 1 hole between them for every 12 atoms. It is a half-metal, with its gap in the majority spin."]}}